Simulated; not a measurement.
{"formula": "C14H8Se2", "space_group": "P2_1/c", "property": "orbital make-up of the electronic states", "method": {"name": "r²SCAN+rVV10, with Löwdin's projections of the states", "program": "our DFT code", "known_error": "In our tests on 61 crystals, our DFT code and VASP agreed within 0.05 eV on a centre and 1 point on a share nine times in ten, but another choice of orbitals often changes a share by 10 to 60% of itself, and typically moves a centre by 0.1 eV, or by 0.3 for an early metal's d and 0.7 for a metal's p."}, "notes": ["Our DFT code projects the states on free atoms' orbitals, made orthogonal by Löwdin's method, and our own script averages over energy, so counts and shares are approximate.", "A shell's centre is the mean energy of the middle 80% of its filled states, over all its element's atoms, and its marks are the means around their 10% and 90% points. Its count includes its share of the bonds, so a formally empty shell has one too.", "Energies are from the valence-band top, and states are counted down to −12 eV, or −17 for C 2p and Se 4p. A shell may have gaps between its marks, so its centre is a mean and needn't be a level. Weight in a distant band can pull a mark far out, and the centre too.", "The shares of the highest filled and the lowest empty state are means over any states that are degenerate with them. Those within 0.3 eV can differ, since a flatter band nearby can outweigh that state.", "The rest of the states lies in shells that aren't named, such as most elements' outer s, or in no orbital, as between the atoms.", "These states are calculated without spin–orbit coupling, which would split Se 4p.", "The remaining notes are on the crystal's structure and ground state.", "In a crystal of molecules, the gap in r²SCAN+rVV10 was typically 35 to 45% narrower than by G₀W₀ in our tests."], "structure": {"cell": {"a": 11.854, "b": 5.98, "c": 8.134, "beta": 108.32}, "sites": [["C", "4e", 0.0267, 0.0902, 0.4751], ["C", "4e", 0.1533, 0.0872, 0.523], ["C", "4e", 0.2024, 0.6068, 0.1188], ["C", "4e", 0.2302, 0.2408, 0.483], ["C", "4e", 0.3239, 0.6474, 0.1734], ["C", "4e", 0.3513, 0.199, 0.5358], ["C", "4e", 0.398, 0.0058, 0.6305], ["H", "4e", 0.1944, 0.1097, 0.9095], ["H", "4e", 0.3595, 0.7031, 0.7468], ["H", "4e", 0.4102, 0.1834, 0.0022], ["H", "4e", 0.4927, 0.5271, 0.1696], ["Se", "4e", 0.0855, 0.7027, 0.6544]], "relaxed_in": "r²SCAN+rVV10", "starting_structure": "a measured one from the Crystallography Open Database"}, "values": {"filled_shells": {"C 2p": {"electrons_per_atom": 3.1, "centre_eV": null, "lower_mark_eV": null, "upper_mark_eV": -1.7}, "H 1s": {"electrons_per_atom": 0.7, "centre_eV": -6.43, "lower_mark_eV": -10.3, "upper_mark_eV": -3.7}, "Se 4p": {"electrons_per_atom": 3.8, "centre_eV": -3.35, "lower_mark_eV": -7.4, "upper_mark_eV": -0.4}}, "shares_within_0.3_eV_of_the_valence_band_top_percent": {"Se 4p": 52, "C 2p": 47, "the rest": 1}, "shares_within_0.3_eV_of_the_conduction_band_bottom_percent": {"C 2p": 87, "Se 4p": 9, "the rest": 4}, "shares_of_the_highest_filled_state_percent": {"Se 4p": 49, "C 2p": 49, "the rest": 1}, "shares_of_the_lowest_empty_state_percent": {"C 2p": 88, "Se 4p": 7, "H 1s": 1, "the rest": 4}}, "ground_state": {"method": "r²SCAN+rVV10", "program": "our DFT code", "energy_above_hull_meV_per_atom": 206, "magnetic_order": "none"}, "notes_on_the_results": {"notes": ["Part of C 2p lies far down, among the s bands, which pull its lower mark down to −12.4 eV, and can pull its centre too, which comes out at −5.84 eV, so neither is given as a value.", "The remaining notes are on the crystal's structure and ground state.", "Its volume ends 6% smaller than in the measured structure from which it began. The calculation leaves out thermal and zero-point expansion."]}, "run_times": {"this_property": ["Our DFT code, r²SCAN+rVV10 single point with density of states (48 atoms, 60 k-points, 350-point k-mesh for the density of states): 73 s on 16 vCPUs (AMD EPYC)."]}}